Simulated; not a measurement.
{"material": "amorphous Ta₅₁Si₃₄Hf₁₅ oxide", "nominal_atomic_percent": {"Hf": 4.61, "O": 69.28, "Si": 10.45, "Ta": 15.67}, "how_its_cells_were_made": "The learned potential PET-MAD-S 1.6 cooled 6 melts of about 102 atoms (starting temperature 4300 to 4500 K) at 95 to 99 K/ps, with its pressure corrected to DFT's, to 45% of their starting temperature, and then to 300 K in a few ps. VASP, in r²SCAN+rVV10 without spin, then relaxed each glass's atoms and volume at 0 K. Springs kept the hot anions from pairing. So fast a quench leaves more disorder than a real glass has, and the composition may really crystallise or unmix.", "cell": "Number 6 of 6. One cell's values scatter about the glass's.", "atoms_in_the_cell": {"Hf": 5, "O": 72, "Si": 11, "Ta": 16}, "structure": {"method": "A learned potential's quench, last relaxed in r²SCAN+rVV10 by our DFT code.", "cubic_cell_side_angstrom": 11.45, "positions_angstrom": {"Hf": [[1.93, 2.93, 10.2], [2.04, 6.52, 9.01], [4.96, 2.86, 2.14], [0.92, 2.21, 2.52], [10.99, 4.32, 8.16]], "O": [[10.23, 7.13, 6.09], [8.53, 1.93, 3.27], [4.9, 10.09, 2.56], [3.8, 6.39, 4.58], [2.16, 0.75, 10.02], [6.89, 3.92, 9.17], [0.53, 3.68, 6.52], [2.79, 8.42, 8.72], [4.82, 0.91, 1.51], [8.64, 10.44, 3.92], [5.93, 6.74, 5.97], [7.6, 5.44, 11.27], [6.43, 0.56, 4.29], [2.92, 6.65, 10.92], [7.25, 6.54, 9.14], [10.82, 0.19, 10.23], [3.68, 4.47, 2.57], [3.14, 3.8, 0.13], [10.46, 10.2, 1.78], [0.98, 1.99, 0.49], [5.7, 4.61, 1.34], [3.17, 11.19, 4.39], [3.33, 2.75, 8.78], [1.78, 11.34, 1.7], [10.03, 5.58, 9.61], [8.85, 7.81, 0.2], [5.06, 5.42, 10.46], [7.55, 11.39, 1.87], [6.24, 9.11, 4.74], [3.25, 9.03, 0.9], [7.74, 2.44, 5.7], [5.21, 8.28, 10.42], [0.65, 7.31, 10.37], [9.68, 1.13, 0.97], [5.23, 1.47, 10.34], [1.86, 1.81, 5.23], [4.99, 7.03, 1.31], [1.14, 10.95, 6.03], [6.02, 1.72, 7.74], [1.19, 9.68, 11.13], [1.32, 3.82, 3.84], [9.46, 8.05, 2.8], [11.22, 2.68, 9.32], [8.18, 4.35, 2.25], [7.99, 0.61, 10.5], [5.84, 10.42, 0.02], [3.71, 6.01, 7.76], [8.74, 1.85, 8.37], [10.83, 3.45, 2.01], [0.44, 8.02, 1.86], [1.11, 8.36, 6.2], [9.5, 8.13, 8.54], [11.08, 0.97, 3.33], [6.85, 2.37, 1.11], [1.35, 4.66, 9.42], [7.04, 8.95, 1.89], [6.0, 3.0, 3.75], [0.67, 6.15, 7.49], [5.55, 8.88, 7.32], [3.05, 1.91, 2.78], [3.46, 0.59, 6.95], [11.42, 9.41, 4.11], [2.36, 6.41, 1.86], [7.97, 8.39, 6.47], [5.88, 4.21, 6.71], [9.09, 4.22, 7.42], [10.32, 9.69, 6.52], [3.05, 4.24, 5.58], [7.42, 6.6, 2.17], [9.17, 3.2, 11.05], [4.39, 10.81, 9.1], [0.98, 6.23, 4.72]], "Si": [[8.26, 7.88, 1.73], [7.18, 5.25, 1.39], [7.19, 2.03, 4.27], [2.46, 0.39, 5.73], [0.4, 6.91, 6.06], [6.42, 8.25, 6.1], [9.49, 8.35, 6.9], [6.56, 5.26, 9.96], [0.27, 9.66, 5.69], [10.83, 8.9, 2.69], [1.65, 3.39, 5.43]], "Ta": [[4.46, 1.27, 8.56], [0.97, 0.07, 11.21], [6.47, 0.74, 0.13], [5.12, 8.86, 0.88], [3.95, 5.49, 0.67], [2.47, 5.58, 3.61], [4.51, 9.03, 8.87], [8.93, 6.97, 9.9], [9.14, 2.95, 1.48], [6.77, 10.37, 3.41], [9.56, 1.63, 10.01], [4.57, 5.42, 6.25], [3.42, 0.02, 2.54], [7.51, 3.15, 7.47], [9.48, 0.15, 2.63], [1.62, 7.94, 0.39]]}}, "density": {"method": "The volume that VASP's r²SCAN+rVV10 gave after the learned potential's quench.", "known_error": "It was 4% from the measured density (root mean square) in 45 oxide glasses and dense films.", "g_per_cm3": 5.81}, "thermal_conductivity": {"method": "Calculated by the harmonic theory of Allen and Feldman, in r²SCAN+rVV10 without spin, by our plane-wave PAW DFT code. That relaxed the cell's atoms again at its volume, to 0.003 eV/Å, and found its force constants by perturbation theory, at 500 eV and Γ. They were interpolated to 4×4×4 wavevectors, with the long-ranged forces of the Born charges. A mode's diffusivity sums its couplings to the others by the heat flux, and we gave that sum's delta function a Gaussian's standard deviation of 1.2 meV, which is four spacings of the lower half of the modes. The modes have Bose–Einstein statistics, and the structure is frozen at every temperature. Anharmonicity, the long free paths of sound waves, any electrons' heat and a film's interfaces are left out.", "known_error": "It usually reads low, and it failed its check on films. For about 55 bulk oxide glasses at room temperature, it gave a median 0.8 of the measured value, and 0.65 to 1.1 for eight in ten. About a quarter of those were measured as diffusivities, which we multiplied by our own heat capacities. For 19 oxide and nitride films the median was 0.8 too, but that range was 0.5 to 1.6, and it predicted the changes between one laboratory's films no better than assuming none. In–Zn and In–Ga–Zn oxides read 0.45 to 0.75, and no oxide of Hf or Zr could be checked. Other temperatures are nearly unchecked, and the cold values can be much lower still, as Si₃N₄'s was at 100 K.", "at_300_k_w_per_m_k": 0.64, "along_x_y_and_z_at_300_k_w_per_m_k": [0.677, 0.641, 0.603], "by_temperature_w_per_m_k": {"100 K": 0.344, "150 K": 0.457, "200 K": 0.537, "250 K": 0.596, "300 K": 0.64, "400 K": 0.701, "500 K": 0.739, "600 K": 0.763}}, "dielectric_response": {"method": "Perturbation theory in r²SCAN+rVV10 by our DFT code, on a shifted 2×2×2 mesh, with the ions' part from the harmonic modes at Γ. One soft mode can dominate that part in a cell.", "known_error": "These weren't themselves checked against measurements. In 356 oxide cells both constants were a median 2% above those of a method in VASP, whose static constant erred by about 25% against measured oxides. That one was 1.6 to 1.8 times too high for five of nine films with much La or Zr, and only 0.4 to 0.6 of the four highest measured constants, those of Nb₂O₅, SrTa₂O₆, LaLuO₃ and a bismuth borate.", "electronic_dielectric_constant": 3.39, "static_dielectric_constant": 12.9, "mean_born_charges_e": {"Hf": 5.03, "O": -2.17, "Si": 3.75, "Ta": 5.63}}, "run_times": ["r²SCAN+rVV10 relaxation, perturbation theory with a field and Allen–Feldman sums in our DFT code (104 atoms): 739 s on 16 vCPUs (AMD EPYC)."]}